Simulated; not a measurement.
{"formula": "CeEuO2Br2", "space_group": "P4mm", "property": "Mössbauer parameters", "of": {"nucleus": "151Eu"}, "method": {"name": "r²SCAN+rVV10", "program": "dft", "known_error": "In our tests its isomer shifts missed 26 measured ones by 1.3 mm/s on average, of a range of 14."}, "notes": ["The parameters are for atoms at rest. Velocities are for the γ ray of 21.54 keV. The coupling is eQVzz, for the ground level's tabulated quadrupole moment Q of +903 mb (Stone, IAEA, INDC(NDS)-0833, 2021).", "The isomer shift is against EuF₃, from the density at the nucleus by a straight line that is fitted to the measured shifts of 26 sites. It spreads the shifts of Eu(II) about half as widely again as they are measured. For Eu(III) it has held only in oxides and a fluoride. Beside Cl and Br, r²SCAN left that ion partly divalent, and its shift 4 mm/s too low. We haven't compared this nucleus's calculated couplings with measured ones.", "Spin–orbit coupling is left out, which can move the gradients at and beside Ce and Eu. In our tests it moved some heavy elements' by next to nothing, and Bi's in Bi₂Se₃ by over half.", "The gradients are those of the magnetic state, whose order, uneven filling of the orbitals or slight distortion can give a site a gradient or an asymmetry that the structure's symmetry forbids.", "In a metal, Eu that is really trivalent or of intermediate valence can come out too nearly divalent, with a shift that is several mm/s too low.", "The remaining notes are on the crystal's structure and ground state.", "r²SCAN leaves the 4f electron of trivalent Ce at the Fermi level, which can make an insulator a metal. A partly filled 4f shell has several states in r²SCAN, and a calculation can end in one that is up to 0.1 eV per atom above the lowest. r²SCAN can make the volume of a compound of divalent Eu 5% too small. It also binds trivalent Eu too weakly, by about 0.6 eV for each Eu atom beyond its usual error, in our test against measurement.", "r²SCAN+rVV10 can give a metal moments that are too large, or that the real one lacks, and can choose the wrong order."], "caution": "The crystal's structure or ground state is in some doubt; see the notes after the results.", "values": {"sites": {"Eu": {"isomer_shift_mm_per_s": -5.9, "quadrupole_coupling_mm_per_s": null}}}, "structure": {"cell": {"a": 3.999, "c": 7.637}, "sites": [["Ce", "1a", 0, 0, 0], ["Eu", "1b", 0.5, 0.5, 0.3096], ["O", "2c", 0.5, 0, 0.1377], ["Br", "1a", 0, 0, 0.494], ["Br", "1b", 0.5, 0.5, 0.7885]], "relaxed_in": "r²SCAN+rVV10", "starting_structure": "a calculated one, made by putting other elements into a structure from the Materials Project or the Crystallography Open Database and relaxing it with the learned potential PET-OMat"}, "ground_state": {"method": "r²SCAN+rVV10", "program": "dft", "energy_above_hull_meV_per_atom": 0, "magnetic_order": "antiferromagnetic"}, "notes_on_the_results": {"notes": ["At Eu the calculation gives a quadrupole coupling eQVzz of +10.15 mm/s, from Vzz = +8.07 along c and η = 0.14, with Vzz in 10²¹ V/m².", "No quadrupole coupling is given as a value, since the f shell isn't half full, and this calculation can't be relied on for which of its orbitals are filled.", "No hyperfine field is given, since in our tests at Eu and Gd its contact part was 3 to 8 times the whole measured field.", "The remaining notes are on the crystal's structure and ground state.", "The crystal's strongest bonds, judged by their lengths, formed layers before its relaxation, and now form a three-dimensional network.", "Its Eu has a moment of about 6 μB, which marks it as trivalent, or nearly so. The real trivalent ion has no moment in its ground state, since its orbital moment, which is left out here, cancels its spin. r²SCAN+rVV10 also puts its one empty majority-spin 4f level at or just above the Fermi level, which closes any real gap or makes it far too narrow.", "r²SCAN puts europium's filled 4f states too high, which often closes a gap. In that functional the crystal's electrons nearly fill whole bands, so the real one may well be a semiconductor."]}, "run_times": {"this_property": ["r²SCAN+rVV10 single point with electric field gradients, with its SCF unconverged (12 atoms, 792 k-points, spin-polarised): 13 min on 16 vCPUs (Intel Xeon).", "r²SCAN+rVV10 single point with electric field gradients, 3 runs (12 atoms, spin-polarised): from 5.9 min (792 k-points) to 25 min (360 k-points) on 16 vCPUs, summing to 47 min.", "Together these used 16 vCPU-hours."]}}